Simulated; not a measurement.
{"formula": "TbNi(SO4)(OH)3", "space_group": "P2_12_12_1", "property": "electric field gradients and quadrupole couplings", "method": {"name": "r²SCAN+U (U = 2.4 eV on Ni)", "program": "our DFT code", "known_error": "In our tests on 74 crystals, none a known magnet or with a U, 83 quadrupole couplings lay typically 10% from the measured ones, but small ones can be far off, and in four salts with nearly degenerate d orbitals Fe's Mössbauer splittings were mostly 1.6 to 3 times too large."}, "notes": ["The gradients are for atoms at rest. Vzz is the tensor's principal value of largest size. A coupling is the size of eQVzz/h, for the isotope's tabulated quadrupole moment Q (Stone, IAEA, INDC(NDS)-0833, 2021). A site's number counts its element's sites in the structure's order.", "The gradient at Ni is less sure than the known error says. In our repeats of gradients over 0.3 × 10²¹ V/m² that passed our other checks, our DFT code's and VASP's sizes differed by over a quarter at 17 of 48 sites of Ni and 12 of 44 of Ir, against 4% of all others.", "The gradients are those of the magnetic state, whose order, uneven filling of the orbitals or slight distortion can give a site a gradient or an asymmetry that the structure's symmetry forbids. Where it makes a site's atoms differ, the largest is given. An NQR line leaves out the hyperfine field of that order, which would split it.", "Our tests had no ²H. Where water or a CH₃, NH₃ or NH₄ group turns, a measured coupling is an average, and can be far smaller.", "Any hyperfine field from the 4f moments of Tb is left out.", "The remaining notes are on the crystal's structure and ground state.", "A real form can lie above another if it is made at high pressure or temperature. DFT can also misrank two forms, as r²SCAN puts rutile above anatase, and hcp Co above bcc.", "Tb is calculated as trivalent, with its 4f electrons held in the core, so their moment and levels are left out. Its PAW file is pslibrary's, regenerated with an added f projector that was set by agreement with VASP.", "Tb's filled 4f level can really lie above the anions' bands, and narrow the gap greatly.", "In our tests on oxides of divalent Mn or Ni, the gap in r²SCAN with a U was mostly too narrow, by up to 1.8 eV.", "r²SCAN+U can choose the wrong magnetic order, or give one to a crystal that really has none."], "caution": "The crystal's structure or ground state is in some doubt; see the notes after the results.", "values": {"sites": {"Tb": {"Vzz_1e21_V_per_m2": null}, "Ni": {"Vzz_1e21_V_per_m2": 7.13, "asymmetry": 0.45, "isotope": "61Ni", "quadrupole_coupling_size_MHz": 27.9, "highest_NQR_line_MHz": 14.4}, "H1": {"Vzz_1e21_V_per_m2": 4.3, "asymmetry": 0.02, "isotope": "2H", "quadrupole_coupling_size_MHz": 0.297, "highest_NQR_line_MHz": 0.224}, "H2": {"Vzz_1e21_V_per_m2": 4.33, "asymmetry": 0.03, "isotope": "2H", "quadrupole_coupling_size_MHz": 0.299, "highest_NQR_line_MHz": 0.227}, "H3": {"Vzz_1e21_V_per_m2": 4.43, "asymmetry": 0.02, "isotope": "2H", "quadrupole_coupling_size_MHz": 0.306, "highest_NQR_line_MHz": 0.231}, "S": {"Vzz_1e21_V_per_m2": 1.4, "asymmetry": 0.27, "isotope": "33S", "quadrupole_coupling_size_MHz": 2.35, "highest_NQR_line_MHz": 1.19}, "O1": {"Vzz_1e21_V_per_m2": 13.6, "asymmetry": 0.12, "Vzz_axis": "towards a neighbouring S", "isotope": "17O", "quadrupole_coupling_size_MHz": 8.43, "highest_NQR_line_MHz": 2.52}, "O2": {"Vzz_1e21_V_per_m2": 11.8, "asymmetry": 0.34, "Vzz_axis": "towards a neighbouring H", "isotope": "17O", "quadrupole_coupling_size_MHz": 7.33, "highest_NQR_line_MHz": 2.15}, "O3": {"Vzz_1e21_V_per_m2": 11.8, "asymmetry": 0.36, "Vzz_axis": "towards a neighbouring H", "isotope": "17O", "quadrupole_coupling_size_MHz": 7.32, "highest_NQR_line_MHz": 2.14}, "O4": {"Vzz_1e21_V_per_m2": 13.4, "asymmetry": 0.04, "Vzz_axis": "towards a neighbouring S", "isotope": "17O", "quadrupole_coupling_size_MHz": 8.3, "highest_NQR_line_MHz": 2.49}, "O5": {"Vzz_1e21_V_per_m2": 13.7, "asymmetry": 0.04, "Vzz_axis": "towards a neighbouring S", "isotope": "17O", "quadrupole_coupling_size_MHz": 8.48, "highest_NQR_line_MHz": 2.54}, "O6": {"Vzz_1e21_V_per_m2": 12.0, "asymmetry": 0.24, "Vzz_axis": "towards a neighbouring H", "isotope": "17O", "quadrupole_coupling_size_MHz": 7.41, "highest_NQR_line_MHz": 2.2}, "O7": {"Vzz_1e21_V_per_m2": 14.0, "asymmetry": 0.27, "Vzz_axis": "towards a neighbouring S", "isotope": "17O", "quadrupole_coupling_size_MHz": 8.67, "highest_NQR_line_MHz": 2.57}}}, "structure": {"cell": {"a": 6.19, "b": 6.52, "c": 13.316}, "sites": [["Tb", "4a", 0.2249, 0.1868, 0.4231], ["Ni", "4a", 0.0352, 0.2573, 0.9951], ["H", "4a", 0.0507, 0.0393, 0.6192], ["H", "4a", 0.0869, 0.9612, 0.1013], ["H", "4a", 0.1989, 0.7511, 0.3481], ["S", "4a", 0.2201, 0.525, 0.6823], ["O", "4a", -0.002, 0.9389, 0.8059], ["O", "4a", 0.0068, 0.562, 0.9474], ["O", "4a", 0.0244, 0.9541, 0.035], ["O", "4a", 0.1327, 0.6353, 0.1449], ["O", "4a", 0.1984, 0.3971, 0.2785], ["O", "4a", 0.2067, 0.8271, 0.4099], ["O", "4a", 0.2166, 0.6986, 0.6077]], "relaxed_in": "r²SCAN+U (U = 2.4 eV on Ni)", "starting_structure": "a measured one from the Crystallography Open Database"}, "ground_state": {"method": "r²SCAN+U", "program": "our DFT code", "energy_above_hull_meV_per_atom": 8, "magnetic_order_without_4f_moments": "ferromagnetic", "kind_of_order_is_decided_in_this_method": false}, "notes_on_the_results": {"notes": ["In 10²¹ V/m², Vzz comes out as +17.2 (asymmetry 0.46) at Tb. That isn't given as a value, since the 4f electrons are frozen as a round shell, which leaves out their own gradient.", "By Löwdin's projections, O1's p orbital along the axis of Vzz holds 1.45 electrons, and the two across it 1.78 each on average; O5's p orbital along the axis of Vzz holds 1.45 electrons, and the two across it 1.79 each on average; O7's p orbital along the axis of Vzz holds 1.46 electrons, and the two across it 1.81 each on average. These counts move charge from anions to cations, so they compare only between sites with like neighbours, and to about 0.03 electron. In our tests such counts followed large changes of a gradient, but not always those of about 10%.", "The remaining notes are on the crystal's structure and ground state.", "The crystal lies 8 meV per atom above another structure of this formula, a measured one (COD 1508439) in space group Pnma.", "The magnetic order is undecided, since the lowest states are too close to rank with confidence."]}, "run_times": {"this_property": ["Our DFT code, r²SCAN+U single point with electric field gradients (52 atoms, 72 k-points, spin-polarised): 2.1 min on 16 vCPUs (AMD EPYC).", "Our DFT code, r²SCAN+U single point (52 atoms, 72 k-points, spin-polarised): 1.8 min on 16 vCPUs (AMD EPYC).", "Together these used 63 vCPU-minutes."]}}